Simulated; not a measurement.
{"formula": "Ce3Pr4PmN8", "space_group": "R-3m", "property": "relaxed structure and formation energy", "method": {"name": "r²SCAN", "program": "our DFT code", "known_error": "On compounds of trivalent lanthanides with 4f in the core in our tests, it missed measured volumes by 1.5% and five formation enthalpies by 0.1 eV per atom on average. Its competing phases and elements may have used any of our builds. Put on one zero, their energies agreed within 0.13 meV per atom in nine of ten, but about one magnetic run in fifty ended in another state."}, "notes": ["A learned potential took the relaxation's first steps, and DFT finished it. No distortion of lower symmetry was looked for, except any that an order of spins or orbitals brings, so the crystal may be unstable against one.", "The hull is built from a list of measured and predicted phases of these elements, in the same method. Most of those were relaxed by a learned potential and then loosely by DFT, which in a few left the potential's cell as it was.", "The density takes Pm's mass number as 145.", "The states at the Fermi level are averaged over about 0.1 eV.", "A label such as Pr1 counts that element's sites, in the structure's order.", "Our list of phases has no other structure of this formula, so none was compared.", "Pr and Pm are calculated as trivalent, with their 4f electrons held in the core, so those moments and levels are left out. Their PAW files are pslibrary's, regenerated with an added f projector that was set by agreement with VASP.", "Holding 4f in the core leaves false steps in formation energy from one lanthanide to the next. The energy above the hull mostly cancels these steps. r²SCAN leaves the 4f electron of trivalent Ce at the Fermi level, which can make an insulator a metal. A partly filled 4f shell has several states in r²SCAN, and a calculation can end in one that is up to 0.1 eV per atom above the lowest. A frozen 4f shell overstates the lanthanides' contraction.", "Promethium has no stable isotope, so this crystal is radioactive.", "r²SCAN can give a metal moments that are too large, or that the real one lacks, and can choose the wrong order.", "The moment on Ce is the spin alone, without the orbital moment, which opposes the spin and is usually larger."], "caution": "Some of these results are doubtful; see the notes after them.", "values": {"formation_energy_eV_per_atom": -1.615, "energy_above_hull_meV_per_atom": 2, "band_gap_eV": 0.0, "states_at_fermi_level_per_eV_per_atom": 0.52, "unenhanced_sommerfeld_coefficient_mJ_per_K2_per_mol_of_atoms": 1.23, "density_g_per_cm3": 7.59, "volume_Å3_per_atom": 16.97, "magnetic_order_without_the_4f_moments_of_Pr_and_Pm": "antiferromagnetic", "kind_of_order_is_decided_in_this_method": false, "net_moment_without_the_4f_moments_of_Pr_and_Pm_μB_per_formula_unit": 0.0, "dimensions_of_bonding": 3, "is_polar": false, "nearest_neighbours_Å": {"Ce–N": 2.52, "Pm–N": 2.55, "Pr–N": 2.59}, "neighbours": {"Ce": "6 N at 2.52 Å, 4 Ce at 3.63 Å, 2 Pm at 3.63 Å and 6 Pr at 3.64 Å [CeN₆ octahedron]", "Pr1": "6 N at 2.59 Å, 6 Pr at 3.63 Å and 6 Ce at 3.64 Å [PrN₆ octahedron]", "Pr2": "6 N (2 at 2.62 and 4 at 2.63 Å), 6 Pr at 3.63 Å, 4 Ce at 3.64 Å and 2 Pm at 3.64 Å [PrN₆ octahedron]", "Pm": "6 N at 2.55 Å, 6 Ce at 3.63 Å and 6 Pr at 3.64 Å [PmN₆ octahedron]", "N1": "3 Ce at 2.52 Å and 3 Pr at 2.62 Å", "N2": "2 Ce at 2.52 Å, 1 Pm at 2.55 Å and 3 Pr (1 at 2.59 and 2 at 2.63 Å)"}, "lowest_mixture_of_other_formulas": [{"formula": "CePrN2", "space_group": "R-3m", "share_of_atoms": 0.531, "formation_energy_eV_per_atom": -1.621, "structure_is_by_analogy": true}, {"formula": "CePr5N6", "space_group": "C2/m", "share_of_atoms": 0.281, "formation_energy_eV_per_atom": -1.555, "structure_is_from": "Alexandria"}, {"formula": "CePm2N3", "space_group": "C2/c", "share_of_atoms": 0.188, "formation_energy_eV_per_atom": -1.697, "structure_is_from": "Alexandria"}], "energy_above_that_mixture_meV_per_atom": 2}, "structure": {"cell": {"a": 7.264, "c": 17.82}, "sites": [["Ce", "9d", 0.5, 0, 0.5], ["Pr", "3a", 0, 0, 0], ["Pr", "9e", 0.5, 0, 0], ["Pm", "3b", 0, 0, 0.5], ["N", "6c", 0, 0, 0.2455], ["N", "18h", 0.1644, 0.8356, 0.0875]], "relaxed_in": "r²SCAN", "before_relaxation": {"source": "a calculated one from the Alexandria database", "space_group": "R-3m", "cell": {"a": 7.251, "c": 17.79}, "sites": [["Ce", "9d", 0.5, 0, 0.5], ["Pr", "3a", 0, 0, 0], ["Pr", "9e", 0.5, 0, 0], ["Pm", "3b", 0, 0, 0.5], ["N", "6c", 0, 0, 0.2437], ["N", "18h", 0.1632, 0.8368, 0.0889]]}}, "notes_on_the_results": {"notes": ["Through its 6 N, Ce shares edges with 4 Ce, 6 Pr and 2 Pm, and corners with 6 Pr. Through its 6 N, Pr1 shares edges with 6 Ce and 6 Pr, and corners with 6 Pm. Through its 6 N, Pr2 shares edges with 4 Ce, 6 Pr and 2 Pm, and corners with 6 Ce. Through its 6 N, Pm shares edges with 6 Ce and 6 Pr, and corners with 6 Pr.", "The formation energy is relative to fcc Ce, double hcp Pr, double hcp Pm and N₂ molecules.", "The magnetic order is undecided, since the lowest states are too close to rank with confidence."]}, "run_times": {"relaxation_and_ground_state": ["The learned potential PET-OMat, first guess at the structure, which DFT may not use (16 atoms): 9 s on 4 vCPUs (Intel Xeon).", "Our DFT code, r²SCAN single point, 4 runs (16 atoms): from 9 s (5×5×5 k-mesh, light settings) to 49 s (128 k-points, spin-polarised, light settings) on 4 vCPUs (Intel Xeon), summing to 1.8 min.", "Our DFT code, r²SCAN single point, 9 runs (spin-polarised): from 20 s (16 atoms, 5×5×5 k-mesh, light settings) to 3.1 min (32 atoms, 512 k-points) on 16 vCPUs, summing to 9.9 min.", "Our DFT code, r²SCAN relaxation (16 atoms, 196 k-points, spin-polarised, 6 steps): 41 s on 16 vCPUs (Intel Xeon).", "Our DFT code, r²SCAN single point with band energies (32 atoms, 512 k-points, bands at 68 k-points, spin-polarised): 2.9 min on 16 vCPUs (Intel Xeon).", "Together these used 3.7 vCPU-hours."]}}